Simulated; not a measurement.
{"fragment": "CH3CHI", "formula": "C2H4I", "covered_by": "acac*, 5 in the cell, or 3.1 a nm²", "abbreviations": {"acac": "acetylacetonate, C5H7O2"}, "face": "Ir(111)", "about": "Part of a network of reactions for the thermal atomic layer deposition of Ir on itself. The slab was cut from the crystal at rev-vdW-DF2's lattice (a = 3.859 Å), and is 11.1 Å thick, with its lowest 67% of atoms held. In rev-vdW-DF2's tests of this slab with Cl, CO and an adatom, a finer k-mesh than the energies' moved an energy of adsorption by up to 0.02 eV (1.0%), a wider cell (where the site was the same) by 0.05 eV (2.3%), and more held layers by 0.06 eV (2.9%), where the percentages are of those energies' mean size.", "method": "Plane-wave PAW DFT in our DFT code. rev-vdW-DF2 made the structures and vibrations, from starts that learned potentials proposed, and r²SCAN+rVV10, optB88-vdW and RPBE are single points on those structures. optB88-vdW is close kin to rev-vdW-DF2, so their agreement shows little. RPBE has no dispersion, so it binds large fragments too weakly, to the slab and to each other. A star marks what is adsorbed. Energies are electronic, with no zero-point energy unless they say so. PET-MAD ran with D3 dispersion. The slab is Ir150, with its lowest 100 atoms held, in a cell of 1.61 nm² by 30 Å, with a dipole correction. Its k-mesh is 2×2 shifted for structures and 3×3 shifted for energies, which are extrapolated from a Gaussian smearing of 0.2 eV. Each energy had a search for lower electronic states. rev-vdW-DF2's also tested for a magnet, and the other methods have spin only where it found one. In a bond or a structure the slab's atoms are marked (s) and the layer's (l), and z is from the slab's highest atom under the layer alone. Atoms count as bonded within 1.22 times the sum of their covalent radii plus 0.1 Å, and hollows of different stacking aren't told apart. Wavenumbers are with the slab held still, so by the reduced mass the stretch of a bond to one of its atoms is too low, by up to about half where that atom is much the lighter. The layer is held still too, so the stretch of a heavy atom's bond to one of its light atoms can be several times too low. The layer's copies are spectators, and whatever the equation names is added to them. Every structure has that same count, which stay whole on the slab but are arranged anew, and its energy is taken against the layer alone, as its own search arranged it, which needn't be the lowest way. What is added can squeeze the spectators into the rest of a small cell, which can cost more than on a wide face at this coverage. Only a metal atom that is added, bare or in a complex, may bond to spectators, and not if one of its ligands is their like. Any other bond to one counts as another species, and so as another step. Whether such a layer would form, or last at a process's temperature, isn't tested here.", "the_layer_alone_in_rev-vdW-DF2": {"copies_by_their_bonds": {"C to 1 Ir; O to 1 Ir (×2)": 3, "C to 1 Ir (×2); O to 1 Ir (×2)": 2}}, "known_errors": ["Against 9 binding energies of H, O and small molecules on Ru, Rh and Ir, derived from measurements, the mean absolute error was 0.33 eV (29% of the mean size) in rev-vdW-DF2, 0.49 (43%) in r²SCAN+rVV10, 0.33 (29%) in optB88-vdW and 0.29 (25%) in RPBE. In rev-vdW-DF2, all of them were too strong. RPBE's error is mostly that of NH₃ and two alkanes, which it binds too weakly or not at all. In rev-vdW-DF2, 7 differences between them of over 0.2 eV (0.61 on average) were 25% off, and 100% had the right sign. So rev-vdW-DF2 missed our pass mark (0.2 eV and 25%, with differences under 50% off and 85% right in sign). Trends between faces are barely tested. No measured case had a halogen, a precursor or a large ligand, or was on Mo or a compound.", "That check is of clean faces. Among spectators only two values were checked, water's binding among O on Ru and CO's barrier to burning among O on Rh (with 0.44 of a layer, against the measured 0.5), and the mean absolute error was 0.18 eV (20% of the mean size) in rev-vdW-DF2, 0.33 (37%) in r²SCAN+rVV10, 0.18 (21%) in optB88-vdW and 0.27 (30%) in RPBE. These are too few for a pass.", "A lower arrangement may exist. A fragment that is no step's reactant has seldom had such a start.", "Of 161 random states and tops on covered faces, a search twice as long from another seed found one lower by over 0.1 eV for 29 (18%), by 1.12 eV at most, and only a higher one for 25. It found one for 1 of the 2 that had none.", "In 14 random cases with no spin in the narrower cells, VASP's r²SCAN+rVV10 gave the saddles' heights over their two ends within 0.008 eV of this program's on average (1.0% of their mean size), and 0.04 eV at worst."], "search": "The learned potential PET-MAD relaxed 56 starts, and then 32 changes to the lowest. Some were set aside, as it broke up (21 starts); a spectator broke up (5 starts); two spectators came within bonding distance (5 starts); it bonded to a spectator (4 starts). Another learned potential relaxed the lowest again. DFT relaxed 2 of the proposed structures.", "reaction": "2 CH4(g) + HI(g) → CH3CHI* + 2.5 H2(g)", "its_energy_eV": {"covered": {"rev-vdW-DF2": 1.91, "r²SCAN+rVV10": 1.83, "optB88-vdW": 1.97, "RPBE": 4.5, "range": "2.67 eV, 105% of their mean size (0.14 eV without RPBE)", "signs": "agree"}}, "in_rev-vdW-DF2": {"bonded": "C to 1 Ir; I to 1 Ir", "bonds_to_the_slab_Å": {"C5–Ir(s)": [2.04], "I7–Ir(s)": [2.67]}, "own_bonds_Å": {"C1–H2": 1.09, "C1–H3": 1.11, "C1–H4": 1.11, "C1–C5": 1.51, "C5–H6": 1.08, "C5–I7": 2.31}, "bader_charge_e": 0.06, "bader_charges_e": {"C1": 0.01, "H2": 0.05, "H3": 0.01, "H4": -0.03, "C5": -0.22, "H6": 0.08, "I7": 0.16}, "work_function_eV": {"the_layer_alone": 3.24, "with_it": 3.17}, "wavenumbers_cm-1": "84 88 118 158 192 209 294 372 484 902 942 984 1047 1236 1312 1388 1419 2883 2935 3052 3152", "to_the_nearest_spectators_Å": ["I7–H(l) 2.65", "I7–O(l) 2.98", "I7–O(l) 3.07"], "structure_Å": "C1 0.00 0.00 2.87; H2 0.65 0.85 2.63; H3 0.55 -0.94 2.66; H4 -0.24 0.03 3.95; C5 -1.25 -0.03 2.03; H6 -1.92 -0.79 2.42; I7 -2.60 1.78 2.53; Ir(s) -1.35 -0.12 -0.01; Ir(s) -2.79 2.21 -0.10; H(l) -3.71 -0.32 3.72; O(l) 0.12 2.73 1.78; O(l) -1.84 4.70 1.98"}, "notes": ["On the clean face it relaxed to CH3CH* + I*.", "Some of the clean face's values are from a cell of another width."], "run_times": ["a search for a fragment's layers with the learned potential PET-MAD (276 atoms): 7,503 s on 16 vCPUs (AMD EPYC).", "anneals by molecular dynamics, and relaxations with a learned potential, and not DFT (220 atoms): 168 s on one shared H100.", "relaxations with a learned potential, and not DFT, 2 runs (220 to 227 atoms): 2 to 5 s each on one shared H100.", "rev-vdW-DF2 relaxation of a slab in our DFT code, 7 runs (220 to 227 atoms): 433 to 1,259 s each on 16 vCPUs (AMD EPYC, Intel Xeon).", "a run of our DFT code that needed more memory (220 atoms): 724 s on 32 vCPUs (AMD EPYC).", "rev-vdW-DF2 single point on a slab in our DFT code, with a search for lower electronic states (220 atoms): 925 s on 60 vCPUs (Intel Xeon).", "a search for a fragment's poses with the learned potential PET-MAD (157 atoms): 689 s on 16 vCPUs (Intel Xeon).", "a search for a fragment's poses among spectators with the learned potential PET-MAD (227 atoms): 1,220 s on 16 vCPUs (AMD EPYC).", "rev-vdW-DF2 single point on a slab in our DFT code, with a search for lower electronic states, 2 runs (220 to 227 atoms): 907 to 3,268 s each on 32 vCPUs (AMD EPYC, Intel Xeon).", "r²SCAN+rVV10 single point on a slab in our DFT code, with a search for lower electronic states, 2 runs (220 to 227 atoms): 427 to 532 s each on 32 vCPUs (AMD EPYC).", "optB88-vdW single point on a slab in our DFT code, with a search for lower electronic states, 2 runs (220 to 227 atoms): 132 to 193 s each on 32 vCPUs (AMD EPYC, Intel Xeon).", "RPBE single point on a slab in our DFT code, with a search for lower electronic states, 2 runs (220 to 227 atoms): 128 to 155 s each on 32 vCPUs (AMD EPYC).", "rev-vdW-DF2 single point on a slab in our DFT code, with a search for lower electronic states (220 atoms): 176 s on 16 vCPUs (AMD EPYC).", "rev-vdW-DF2 force constants of an adsorbate by finite differences in our DFT code, 2 runs (227 atoms): 1,003 to 1,969 s each on 16 vCPUs (AMD EPYC, Intel Xeon)."]}